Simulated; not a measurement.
{"formula": "Cu5InSi", "space_group": "P4/mmm", "property": "plasma frequency and Fermi velocity", "method": {"name": "r²SCAN", "program": "The DFT code and BoltzTraP2 26.3.1", "known_error": "In our tests on 28 metals, its plasma frequencies missed the measured ones by 13% in the median and were mostly too high, most of all in the magnets Fe and FeSn, at 1.7 and 2.6 times the measured."}, "notes": ["BoltzTraP2 interpolated the bands from 1248 irreducible k-points. The sums over the Fermi surface are at 300 K, without spin–orbit coupling. The plasma frequency is Drude's, unscreened. All electrons are taken to have one mean free path λ, which isn't calculated. Correlations that make electrons heavier are left out."], "values": {"plasma_frequency_eV": 7.76, "rms_fermi_velocity_1e5_m_per_s": 10.1, "resistivity_times_mean_free_path_1e-16_ohm_m2": 8.5, "lowest_plasma_frequency_eV": 7.09, "highest_plasma_frequency_eV": 8.07, "resistivity_times_mean_free_path_along_best_axis_1e-16_ohm_m2": 7.84, "resistivity_times_mean_free_path_along_worst_axis_1e-16_ohm_m2": 10.2}, "structure": {"cell": {"a": 3.945, "c": 6.192}, "sites": [["Cu", "1a", 0, 0, 0], ["Cu", "4i", 0, 0.5, 0.2919], ["In", "1c", 0.5, 0.5, 0], ["Si", "1b", 0, 0, 0.5]], "relaxed_in": "r²SCAN", "starting_structure": "a calculated one from the Alexandria database"}, "ground_state": {"method": "r²SCAN", "program": "dft", "energy_above_hull_meV_per_atom": 95, "magnetic_order": "none"}, "notes_on_the_results": {"notes": ["The plasma frequency is 8.07 eV in the ab plane and 7.09 along c, with a root mean square of 7.76. On their own k-mesh, these sums have 0.31 states per eV and atom at the Fermi level.", "The resistivity times λ is 7.84 × 10⁻¹⁶ Ω m² in the ab plane and 10.2 along c, with a harmonic mean of 8.50."]}, "run_times": {"this_property": ["r²SCAN single point with band energies, 2 runs (7 atoms, 490 k-points): 16 s (bands at 84 k-points) and 19 s (bands at 196 k-points) on 4 vCPUs (Intel Xeon).", "r²SCAN single point with band energies, 5 runs (7 atoms, 490 k-points): from 6 s (bands at 320 k-points) to 31 s (bands at 495 k-points) on 16 vCPUs, summing to 70 s.", "BoltzTraP2, band interpolation and Boltzmann transport, 4 runs (7 atoms, 5 bands): from 10 s (196 irreducible k-points) to 17 s (1,248 irreducible k-points) on 4 vCPUs (Intel Xeon), summing to 51 s.", "Together these used 24 vCPU-minutes."]}}